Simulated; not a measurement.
{"material": "amorphous SiO₂/largely crystalline HfO₂ with an oxide layer of 50% Mg and 50% Sm", "family": "dipole layers between amorphous silica and largely crystalline hafnia", "design": {"dopant": "Mg", "codopant": "Sm", "share": 50}, "added_cations_1e14_per_cm2": {"Mg": 3.63, "Sm": 3.63}, "method": "Learned potentials made this structure. NEP89 quenched the two films, and PET-MAD relaxed them, and then, with every mass set to 25 u, melted the middle of the stack at 5000 K, held it at 3200 K for 4.5 ps, cooled it to 1400 K in 9 ps and then to 100 K, and relaxed it. r²SCAN in our DFT code at 500 eV (PAW, Γ point, dipole correction) then relaxed it for up to 12 steps, towards 0.12 eV/Å. Atoms tagged 0 stayed where the potentials put them, and those tagged 2 moved as one body. The undoped stacks' and crystalline oxides' values were calculated beforehand in our DFT code, with the same PAW files. A threshold shift is the vacuum step of a blank, which is the same stack with a layer of HfO₂, less this stack's. The learned potential is poor for open 4f shells, so it melted Y in place of Sm, and only the DFT relaxation tells the two apart. There Sm is trivalent, with its 4f electrons held in the core, so their levels are left out of the gap.", "check_against_measurements": "This method missed its check: for six elements, differences between mean shifts were 0.32 V off, where 0.25 was allowed and predicting no change gives 0.44. That supports a large change's direction, and not its size. The other quantities are unchecked. No measured shift was compared for Sm.", "limits": "There is no silicon channel, gate metal or fixed charge, and the layer was put at the interface by hand. The potentials have no explicit long-range electrostatics. PET-MAD's energies favour large dipoles more than r²SCAN's do, so it probably exaggerates differences between layers. The slab's free faces can set its gap. The melt's height is fixed by an assumed volume for each oxide, which the added thickness mostly repeats.", "note": "This is one small glass. Its step scatters from glass to glass by 0.6 to 1.2 V, depending on the layer, so only the mean of many is a prediction. A state's shares are as our DFT code divides it among the atoms, and another division would give other shares.", "caution": "Some of these results are doubtful; see the notes after them.", "zero_of_the_shifts": "The blank only adds HfO₂ to HfO₂, which should shift nothing, yet its vacuum step lies 0.26 ± 0.05 V from that of the stack with no layer, for an unknown cause. So the zero of these shifts is unsure by about that much, and those from the blank were mostly more negative than the measured ones.", "threshold_shift_of_all_cells_V": {"mean": -0.436, "standard_error": 0.072, "cells": 128, "mean_from_the_stack_with_no_layer": -0.172}, "r2SCAN": {"vacuum_step_hafnia_less_silica_eV": -0.496, "slab_gap_eV": 3.899, "highest_filled_state_shares": {"O": 0.94, "Si": 0.0, "Hf": 0.05, "Mg": 0.0, "Sm": 0.0}, "lowest_empty_state_shares": {"O": 0.61, "Si": 0.09, "Hf": 0.04, "Mg": 0.07, "Sm": 0.19}, "threshold_shift_V": -1.41, "largest_force_left_eV_per_angstrom": 0.153, "dopants": {"Mg": {"effective_coordination_number": 3.97, "oxygen_bond_angstrom": 2.016, "share_of_its_oxygens_on_Si": 0.92, "share_of_its_oxygens_on_Hf": 0.08}, "Sm": {"effective_coordination_number": 5.27, "oxygen_bond_angstrom": 2.324, "share_of_its_oxygens_on_Si": 0.56, "share_of_its_oxygens_on_Hf": 0.56}}, "Si_O_Si_bridges": 39, "oxygens_on_one_Si": 18, "O_O_bonds": 0}, "structure_from_the_learned_potentials": {"cell_angstrom": [10.5, 10.5, 29.0], "elements": "O O O O O Si O Si O O O O Si O Si O Si O Si O O O O Si O Si Si Si O Si O O O Si O Si Si O Si Si O O Si O O Si O Si O O O O O O O Si Si O O O O Si O O O O O O Si O O Si O Hf O O O O Hf Hf O O Hf O O Hf O O Hf O Hf O O O O O Hf O Hf O O O O O O O Hf O O O Hf Hf Hf O O Hf O Hf Hf O O O Hf Hf Hf O O O O O O Hf Hf Hf O O Hf O O O O O O Hf O O O O O Mg O Mg Sm O Mg O O Sm Sm Mg Sm O", "tags": "000101110101011001100000000101101110000000101101110011000101111110111101122221211211221121212222121122221221211221121212221111222112111211111212111111111111111111", "positions_angstrom": [[1.98, 3.914, 8.137], [7.871, 2.614, 8.255], [5.545, 5.747, 6.759], [5.425, 3.502, 11.169], [4.013, 0.08, 6.179], [1.435, 10.026, 13.89], [3.708, 5.249, 10.518], [1.035, 5.915, 11.632], [9.98, 6.447, 5.377], [9.75, 2.522, 12.69], [4.756, 4.007, 8.526], [5.52, 9.62, 12.615], [0.583, 4.335, 8.866], [6.733, 9.274, 10.374], [4.172, 0.055, 12.435], [0.914, 9.46, 9.116], [7.845, 2.907, 6.64], [2.173, 7.165, 11.209], [2.609, 1.096, 9.993], [8.814, 4.104, 6.118], [8.344, 1.584, 5.804], [6.611, 7.559, 8.436], [1.002, 4.284, 5.723], [5.262, 9.753, 6.795], [1.362, 9.98, 6.602], [8.335, 0.04, 6.327], [10.143, 5.045, 6.217], [7.043, 9.242, 11.958], [5.351, 8.254, 6.171], [1.017, 8.061, 16.476], [0.581, 9.484, 12.592], [2.798, 0.661, 8.43], [1.74, 4.906, 12.705], [6.724, 0.038, 16.093], [1.024, 9.032, 15.15], [9.176, 7.733, 6.015], [5.084, 4.227, 6.957], [10.095, 8.07, 7.312], [2.203, 3.553, 6.549], [0.196, 9.522, 7.668], [6.27, 3.27, 6.389], [4.989, 9.603, 8.382], [5.455, 2.967, 12.705], [9.394, 0.018, 7.582], [8.523, 1.578, 10.681], [4.276, 3.815, 10.05], [2.123, 1.965, 6.244], [3.767, 6.683, 11.241], [7.333, 7.786, 12.652], [8.431, 9.979, 12.295], [6.756, 10.362, 6.666], [8.835, 9.25, 5.398], [4.624, 7.71, 10.311], [3.046, 9.964, 13.48], [10.26, 2.956, 9.039], [2.582, 0.539, 6.831], [6.294, 7.138, 6.888], [3.514, 10.446, 10.922], [7.734, 7.048, 6.208], [4.18, 6.661, 12.81], [8.345, 3.912, 10.716], [8.379, 2.776, 11.92], [6.813, 10.197, 17.7], [10.27, 6.691, 12.143], [1.238, 0.999, 10.805], [10.331, 5.324, 7.82], [3.258, 2.571, 10.206], [0.795, 5.07, 10.262], [8.75, 2.78, 9.561], [7.093, 2.716, 12.922], [3.7, 4.014, 6.14], [5.701, 8.528, 9.383], [6.928, 2.406, 17.959], [1.849, 7.413, 22.095], [5.346, 0.73, 23.623], [0.098, 1.044, 21.797], [5.346, 3.537, 23.561], [3.55, 5.089, 17.698], [8.85, 2.163, 22.09], [5.286, 1.101, 18.313], [0.979, 1.031, 14.283], [1.846, 0.73, 23.618], [3.713, 3.831, 19.492], [0.524, 2.895, 17.681], [5.35, 8.79, 23.569], [5.35, 7.414, 22.1], [0.286, 5.492, 18.156], [1.747, 10.293, 19.838], [3.6, 10.079, 23.195], [1.734, 7.694, 19.974], [0.1, 10.081, 23.193], [3.648, 2.456, 18.043], [3.598, 1.045, 21.803], [8.849, 5.978, 23.62], [5.344, 5.977, 23.623], [7.103, 8.822, 21.618], [1.94, 1.252, 18.404], [0.098, 6.297, 21.801], [0.134, 4.628, 16.275], [4.172, 7.322, 18.914], [1.847, 5.977, 23.616], [3.598, 6.297, 21.8], [1.845, 3.537, 23.556], [7.098, 6.298, 21.808], [5.583, 1.225, 16.13], [3.592, 3.567, 21.606], [0.096, 4.826, 23.185], [3.552, 0.014, 17.996], [0.098, 8.817, 21.615], [8.938, 2.595, 19.986], [0.077, 3.841, 19.532], [3.595, 4.827, 23.187], [5.347, 2.163, 22.094], [7.033, 4.933, 17.415], [9.185, 5.979, 16.112], [7.1, 10.08, 23.199], [5.35, 2.346, 19.993], [1.847, 2.162, 22.087], [7.288, 9.147, 19.437], [1.852, 8.788, 23.564], [8.847, 3.539, 23.559], [0.094, 3.568, 21.602], [2.186, 6.38, 18.431], [5.391, 6.126, 17.721], [0.032, 9.211, 19.338], [8.883, 10.25, 19.549], [7.097, 3.571, 21.608], [7.099, 1.048, 21.809], [8.85, 8.789, 23.572], [10.152, 8.101, 17.445], [6.925, 7.498, 18.189], [7.097, 4.828, 23.192], [7.194, 3.692, 19.442], [3.415, 9.107, 19.45], [5.353, 9.923, 19.733], [8.853, 0.731, 23.62], [8.714, 6.462, 17.988], [1.776, 2.454, 19.988], [5.453, 4.915, 19.497], [4.923, 6.344, 15.715], [1.568, 3.88, 15.088], [3.607, 8.821, 21.613], [8.947, 7.718, 19.818], [8.85, 7.416, 22.1], [2.146, 8.37, 17.596], [1.478, 6.513, 16.056], [8.043, 0.852, 15.603], [6.401, 9.21, 15.297], [4.965, 3.888, 13.923], [9.381, 8.215, 12.727], [9.214, 3.299, 15.701], [1.586, 9.118, 10.825], [7.051, 3.078, 15.926], [8.757, 5.002, 19.404], [0.967, 3.09, 13.405], [0.417, 0.153, 17.674], [4.616, 1.563, 12.753], [5.726, 7.636, 14.149], [3.223, 5.231, 14.557], [10.029, 0.617, 11.717], [10.067, 1.321, 16.072], [2.015, 4.934, 19.842]]}, "structure_after_r2SCAN": {"cell_angstrom": [10.5, 10.5, 29.0], "elements": "O O O O O Si O Si O O O O Si O Si O Si O Si O O O O Si O Si Si Si O Si O O O Si O Si Si O Si Si O O Si O O Si O Si O O O O O O O Si Si O O O O Si O O O O O O Si O O Si O Hf O O O O Hf Hf O O Hf O O Hf O O Hf O Hf O O O O O Hf O Hf O O O O O O O Hf O O O Hf Hf Hf O O Hf O Hf Hf O O O Hf Hf Hf O O O O O O Hf Hf Hf O O Hf O O O O O O Hf O O O O O Mg O Mg Sm O Mg O O Sm Sm Mg Sm O", "tags": "000101110101011001100000000101101110000000101101110011000101111110111101122221211211221121212222121122221221211221121212221111222112111211111212111111111111111111", "positions_angstrom": [[1.98, 3.914, 8.137], [7.871, 2.614, 8.255], [5.545, 5.747, 6.759], [5.6, 3.435, 11.094], [4.013, 0.08, 6.179], [1.632, 9.915, 13.541], [3.922, 5.26, 10.479], [1.211, 5.805, 11.632], [9.98, 6.447, 5.377], [9.844, 2.32, 12.686], [4.756, 4.007, 8.526], [5.717, 9.566, 12.418], [0.583, 4.335, 8.866], [6.885, 9.359, 10.217], [4.325, -0.087, 12.292], [0.914, 9.46, 9.116], [7.845, 2.907, 6.64], [2.302, 7.062, 11.151], [2.672, 1.148, 9.984], [8.814, 4.104, 6.118], [8.344, 1.584, 5.804], [6.611, 7.559, 8.436], [1.002, 4.284, 5.723], [5.262, 9.753, 6.795], [1.362, 9.98, 6.602], [8.335, 0.04, 6.327], [10.143, 5.045, 6.217], [7.251, 9.215, 11.791], [5.351, 8.254, 6.171], [1.093, 8.05, 16.065], [0.802, 9.398, 12.219], [2.798, 0.661, 8.43], [2.054, 4.704, 12.459], [6.836, 0.076, 15.693], [1.001, 8.982, 14.73], [9.176, 7.733, 6.015], [5.084, 4.227, 6.957], [10.095, 8.07, 7.312], [2.203, 3.553, 6.549], [0.196, 9.522, 7.668], [6.27, 3.27, 6.389], [4.989, 9.603, 8.382], [5.558, 2.805, 12.585], [9.394, 0.018, 7.582], [8.602, 1.481, 10.599], [4.408, 3.8, 10.055], [2.123, 1.965, 6.244], [3.912, 6.662, 11.231], [7.588, 7.696, 12.284], [8.635, 9.927, 12.193], [6.756, 10.362, 6.666], [8.835, 9.25, 5.398], [4.689, 7.788, 10.329], [3.251, 9.7, 13.295], [10.26, 2.956, 9.039], [2.582, 0.539, 6.831], [6.294, 7.138, 6.888], [3.518, 10.397, 10.825], [7.734, 7.048, 6.208], [4.329, 6.626, 12.774], [8.421, 3.817, 10.781], [8.491, 2.6, 11.908], [6.876, 10.269, 17.303], [10.528, 6.517, 12.381], [1.327, 1.312, 10.812], [10.331, 5.324, 7.82], [3.418, 2.557, 10.196], [0.78, 5.101, 10.233], [8.764, 2.751, 9.558], [7.167, 2.491, 12.844], [3.7, 4.014, 6.14], [5.765, 8.571, 9.372], [6.817, 2.457, 17.542], [1.823, 7.432, 21.628], [5.32, 0.749, 23.156], [0.072, 1.063, 21.33], [5.319, 3.556, 23.094], [3.511, 5.13, 17.249], [8.824, 2.182, 21.623], [5.249, 1.098, 17.848], [1.324, 0.954, 13.834], [1.82, 0.75, 23.151], [3.656, 3.792, 19.036], [0.486, 2.931, 17.238], [5.324, 8.809, 23.102], [5.324, 7.433, 21.633], [0.232, 5.486, 17.691], [1.74, 10.321, 19.365], [3.574, 10.098, 22.728], [1.697, 7.742, 19.492], [0.074, 10.1, 22.726], [3.62, 2.483, 17.519], [3.572, 1.064, 21.336], [8.823, 5.997, 23.153], [5.318, 5.996, 23.156], [7.077, 8.841, 21.151], [1.914, 1.263, 17.914], [0.072, 6.316, 21.334], [0.043, 4.732, 15.776], [4.175, 7.304, 18.626], [1.821, 5.996, 23.149], [3.572, 6.316, 21.333], [1.819, 3.556, 23.089], [7.072, 6.317, 21.341], [5.579, 1.133, 15.673], [3.566, 3.586, 21.139], [0.07, 4.845, 22.718], [3.521, 0.029, 17.522], [0.072, 8.836, 21.148], [8.912, 2.601, 19.502], [0.044, 3.842, 19.069], [3.568, 4.846, 22.72], [5.321, 2.182, 21.627], [7.141, 4.998, 17.199], [9.108, 6.156, 15.677], [7.074, 10.099, 22.732], [5.263, 2.332, 19.536], [1.821, 2.181, 21.62], [7.282, 9.214, 19.014], [1.826, 8.807, 23.097], [8.821, 3.558, 23.092], [0.067, 3.587, 21.135], [2.122, 6.372, 18.03], [5.422, 6.14, 17.497], [0.014, 9.276, 18.913], [8.886, 10.308, 19.161], [7.07, 3.59, 21.141], [7.073, 1.067, 21.342], [8.824, 8.808, 23.105], [10.298, 8.081, 17.095], [6.911, 7.554, 17.808], [7.071, 4.847, 22.725], [7.208, 3.719, 19.01], [3.405, 9.128, 18.983], [5.326, 9.95, 19.26], [8.827, 0.75, 23.153], [8.711, 6.486, 17.639], [1.789, 2.469, 19.511], [5.4, 4.88, 19.121], [5.169, 6.105, 15.496], [1.427, 3.696, 14.735], [3.581, 8.84, 21.146], [8.939, 7.776, 19.366], [8.824, 7.436, 21.633], [2.34, 8.308, 17.057], [1.472, 6.483, 15.603], [8.083, 0.969, 15.2], [6.706, 9.181, 14.942], [5.109, 3.74, 13.8], [9.595, 8.132, 12.6], [9.107, 3.47, 15.278], [1.876, 8.92, 10.612], [6.936, 3.183, 15.489], [8.794, 5.05, 19.096], [1.268, 2.839, 12.92], [0.429, 0.174, 17.156], [4.66, 1.453, 12.595], [6.125, 7.388, 14.0], [3.283, 5.093, 14.533], [10.19, 0.488, 11.475], [10.186, 1.499, 15.463], [1.978, 4.949, 19.416]]}, "notes_on_the_results": {"known_limit": "Where our DFT code holds a lanthanide's 4f shell in the core, it uses pslibrary's PAW files with an added f projector. That projector was set by agreement with VASP, so a repeat in VASP isn't wholly independent. "}, "run_times": ["melt and quench of 2 cells with the learned potential PET-MAD, 64 runs (162 atoms): 2,073 to 5,385 s each on 4 vCPUs (AMD EPYC, Intel Xeon).", "r²SCAN relaxation in our DFT code, 128 runs (162 atoms): 126 to 837 s each on 16 vCPUs (AMD EPYC, Intel Xeon).", "HSE06 single point in our DFT code, 4 runs (162 atoms): 454 to 574 s each on 16 vCPUs (AMD EPYC)."]}